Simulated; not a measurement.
{"material": "amorphous Sb₃₂Se₆₈", "family": "selector and phase-change alloys", "design": {"base": "Se", "second": "Sb", "second_percent": 32, "third": null, "third_percent": 0, "fourth": null, "fourth_percent": 0}, "nominal_atomic_percent": {"Sb": 32.0, "Se": 68.0}, "method": "One cell of this glass. A learned potential (a NEP) made a melt of about 100 atoms at 1400 K. The DFT code then cooled it on r²SCAN+rVV10's own forces, from 1200 to 300 K at 14 K/ps under 0.3 GPa, at Γ, with large-core PAW datasets, a cutoff of 300 eV, a smearing of 0.15 eV, steps of 10 fs and a loose convergence of the electrons. It then relaxed the atoms and the volume at 0 K, with its usual datasets. One cell's values scatter about the glass's. The load was chosen to bring six trial glasses near their measured densities when a learned potential cooled them. So fast a quench leaves more disorder than a real glass has, and the composition may really crystallise or unmix. The DFT code calculated the cells in r²SCAN+rVV10 at Γ, without spin. A cell counts as relaxed if no force is over 0.15 eV/Å. A learned potential proposes how the ions follow a strain or a field, and directions in which it slides are pinned. That can leave one cell's modulus a fifth too high. The moduli are Voigt's averages, an upper bound. Neighbours are counted within 0.4 Å of the sum of their covalent radii but not across four-membered rings, and their means are over the atoms. The mean bond length averages each kind of bond's median. The formation energy is from the elements' crystals, in the same build and at the same cutoff but on their own k-meshes, with no correction. The electrons' responses are plain r²SCAN's. ε∞ and the Born charges are by perturbation theory, on a shifted 2×2×2 mesh. The spectrum is the DFT code's, of independent electrons on a 2×2×2 mesh, with the empty bands raised by HSE06's shift. Tauc's line is fitted where α is 100,000 to 400,000 per cm. The index is at 1550 nm, from that spectrum alone. The index leaves out the defects' absorption, below the Tauc gap or under 0.25 eV in r²SCAN. From that cut up to the foot of the range of Tauc's fit, or to 0.2 eV above the cut if that is higher, ε₂ is capped by a curve of Tauc's form, (1 − cut/E)², which is scaled to meet the spectrum there, so that ε₂ falls to zero with no step. That shape is a choice. The cut, and the share of ε₂ that the cap keeps, are the whole glass's. A nearly gapless cell's index can be a fifth from the others'. In plain r²SCAN this cell's gap is 1.25 eV at Γ, but 1.08 eV on the spectrum's mesh, so a gap at Γ overstates its band gap.", "check_against_measurements": "None of these values has been checked against measurements.", "atoms_in_the_cell": {"Sb": 32, "Se": 68}, "density_g_per_cm3": 4.957, "youngs_modulus_gpa": null, "mean_coordination": 2.38, "mean_bond_length_angstrom": 2.583, "formation_energy_ev_per_atom": -0.132, "static_dielectric_constant": 19.118, "refractive_index": 3.056, "tauc_gap_ev": 1.433, "bulk_modulus_gpa": null, "shear_modulus_gpa": null, "electronic_dielectric_constant": 9.465, "hse06_gap_between_levels_at_gamma_ev": 1.613, "failures": [], "structure_relaxed_by_dft": {"cubic_cell_side_angstrom": 14.588, "positions_angstrom": {"Sb": [[10.949, 2.736, 1.418], [3.361, 12.595, 3.434], [12.77, 5.591, 11.102], [12.963, 9.596, 3.559], [8.953, 9.859, 3.759], [2.807, 2.505, 4.219], [13.881, 5.702, 3.219], [0.897, 10.528, 0.273], [12.803, 7.872, 7.373], [2.85, 6.17, 11.291], [6.52, 12.272, 5.838], [11.155, 13.601, 9.982], [2.442, 8.183, 3.032], [4.819, 11.294, 14.093], [1.306, 3.312, 10.049], [8.471, 11.045, 11.321], [0.422, 0.768, 7.493], [6.692, 4.107, 9.257], [2.485, 8.164, 8.061], [0.774, 13.968, 11.202], [11.193, 3.916, 6.404], [10.508, 7.904, 0.249], [5.742, 2.846, 12.809], [1.142, 4.577, 14.325], [13.495, 9.186, 11.18], [10.186, 14.416, 13.623], [9.641, 3.232, 11.512], [6.053, 8.41, 10.32], [7.358, 6.063, 0.484], [8.285, 6.673, 5.612], [4.834, 5.264, 6.247], [13.942, 0.984, 3.791]], "Se": [[2.299, 0.03, 4.856], [1.858, 5.648, 2.686], [7.635, 5.072, 11.447], [8.693, 2.096, 13.679], [13.174, 14.323, 5.938], [5.423, 4.871, 3.673], [5.788, 13.919, 7.73], [1.357, 10.412, 7.36], [10.327, 5.053, 8.688], [13.342, 4.304, 1.055], [8.9, 1.135, 2.681], [5.752, 11.309, 2.037], [4.199, 11.244, 5.56], [7.407, 10.151, 7.163], [13.33, 7.814, 1.709], [11.775, 0.978, 11.503], [5.888, 2.446, 3.926], [12.294, 12.593, 12.243], [9.815, 12.286, 6.839], [7.915, 11.633, 13.827], [6.215, 8.174, 1.546], [3.732, 1.71, 0.948], [8.927, 4.229, 5.191], [4.544, 5.73, 9.325], [5.736, 1.973, 10.398], [2.747, 8.697, 0.505], [5.571, 13.598, 2.594], [3.739, 2.962, 6.628], [1.457, 2.263, 0.95], [0.25, 7.017, 8.825], [10.511, 10.51, 8.275], [8.597, 6.633, 8.21], [6.945, 1.227, 7.016], [0.317, 3.042, 5.01], [13.713, 2.708, 8.789], [2.459, 0.984, 10.023], [14.15, 13.4, 9.002], [8.147, 8.018, 13.592], [12.878, 10.446, 7.933], [2.638, 6.657, 5.898], [6.927, 2.301, 1.826], [11.608, 2.186, 3.911], [2.324, 11.851, 10.934], [8.584, 13.49, 10.617], [2.513, 12.565, 14.562], [5.002, 7.735, 3.538], [10.69, 1.433, 7.263], [10.366, 10.202, 1.601], [6.253, 13.358, 13.509], [5.734, 8.552, 7.642], [10.438, 8.054, 5.017], [0.224, 11.262, 2.688], [6.001, 10.985, 10.604], [9.526, 6.166, 1.92], [14.145, 7.134, 12.706], [11.896, 10.335, 12.923], [2.866, 11.755, 8.647], [4.046, 0.892, 13.343], [3.903, 4.846, 13.276], [14.457, 8.247, 5.278], [12.198, 0.724, 0.486], [3.809, 8.544, 11.625], [8.954, 13.714, 1.564], [11.501, 7.856, 10.253], [10.415, 11.88, 4.623], [14.518, 3.307, 12.278], [8.739, 1.645, 8.542], [11.072, 4.854, 12.94]]}}, "notes_on_the_results": {"why_null": "Values of youngs_modulus_gpa, bulk_modulus_gpa and shear_modulus_gpa that aren't known to be sound are left out."}, "run_times": ["melt and quench on a learned NEP in LAMMPS, and an anneal on PET-MAD-S 1.6, of which only 4 hot melts are used here, 6 runs (100 atoms): 782 to 1,170 s each on 4 vCPUs (AMD EPYC, Intel Xeon).", "r²SCAN+rVV10 dynamics in the DFT code, for one of a quench's four stages, 16 runs (100 atoms): 2,436 to 10,762 s each on 16 vCPUs (AMD EPYC, Intel Xeon).", "r²SCAN+rVV10 relaxation, 4 runs (100 atoms): 344 to 625 s each on 8 vCPUs (Intel Xeon).", "r²SCAN+rVV10 elastic constants in the DFT code, with the ions' moves proposed by the learned potential PET-MAD-S 1.6, 4 runs (100 atoms): 198 to 480 s each on 16 vCPUs (AMD EPYC, Intel Xeon).", "r²SCAN optical spectrum and HSE06 levels in the DFT code, 4 runs (100 atoms): 107 to 458 s each on 16 vCPUs (AMD EPYC, Intel Xeon).", "r²SCAN response to a field in the DFT code, 4 runs (100 atoms): 529 to 1,059 s each on 16 vCPUs (Intel Xeon).", "r²SCAN+rVV10 force constants in the DFT code, along moves proposed by the learned potential PET-MAD-S 1.6, 4 runs (100 atoms): 186 to 278 s each on 16 vCPUs (AMD EPYC, Intel Xeon)."]}